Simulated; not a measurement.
{"material": "amorphous Al₀.₈La₀.₂O₁.₀₉N₀.₂₇ on 4H-SiC", "family": "amorphous insulators on GaN and silicon carbide", "design": {"channel": "4H-SiC", "host": "Al", "guest": "La", "share": 0.2, "nitrogen": 0.2}, "what": "one cell of amorphous Al₀.₈La₀.₂O₁.₀₉N₀.₂₇", "formula": "Al40La10N14O54", "method": "Quenched from the melt with the learned potential PET-MAD, which also gave the vibrations, and relaxed with its cell in r²SCAN (our DFT code). The gap with vibrations is from one snapshot, so its difference from the gap at rest is noisy. A gap is at Γ. It passes over one filled level for every 20 anions, and up to as many empty ones that are spread over fewer than ten atoms. Our DFT code is version 0.2.0, and VASP is version 6.6.1, in our patched build r10. PET-MAD gives forces in two ways, as the gradient of its energy and by a quicker direct prediction, which needn't agree with it. This cell was quenched with the gradient, and the glasses in the method's own check against measurements with the direct forces. The optical permittivity is from r²SCAN in VASP.", "check_against_measurements": {"summary": "Barriers for holes were compared with 18 photoemission values from three groups, mostly of simple oxides on GaN. A change of insulator within one group's values was 0.63 eV off, against 1.03 eV for predicting no change, but among the metal oxides alone it was hardly better than predicting no change. Barriers for electrons failed the same check (1.6 eV off, no better than no change), and oxynitrides, the interface's own dipole and the other properties are unchecked.", "properties": {"barrier for holes": {"bar": "missed, with an error in a change of 0.63 eV, where 0.5 was allowed and predicting no change gives 1.03", "least_change_taken_as_resolved": "0.65 eV"}}, "failed": {"barrier for electrons": "an error in a change of 1.63 eV, against a bar of 0.50 and 1.60 for predicting no change"}}, "known_limit": "Against 12 measured cases on GaN and SiC, ten of this method's conduction edges were within about 0.8 eV, as often high as low. MgO's was about 3 eV too low, and that of an oxide of Al and Ti 1.5 eV too high. So a change in the barrier for electrons between insulators was no better than predicting none.", "caveats": ["By our own rule, a cell is partly crystallised if its cations' strongest Bragg peak is over half a perfect crystal's. Glassy ones have 0.15 to 0.4 of it, and some lie between.", "The hybrid's gaps of these glasses can miss those of real films by about 2 eV either way. Silica's is 9.9 eV against a measured 8.9 (Afanas'ev and Stesmans, 2000), and MgO's barriers on GaN are 2.3 eV for holes and 0.1 for electrons, against a measured 1.2 and 2.8 (Supardan and colleagues, 2019)."], "quench_ps": 13.8, "partly_crystallised": false, "density_g_cm3": 3.891, "optical_permittivity_zz": 3.421, "gap_ev": {"r2scan": 3.075, "hse06": 3.969, "dielectric_dependent_pbe0": 5.059, "dielectric_dependent_pbe0_with_vibrations": 4.698}, "cations": {"Al": {"anions_around": 4.2, "median_bond_angstrom": 1.807}, "La": {"anions_around": 7.3, "median_bond_angstrom": 2.531}}, "largest_force_left_ev_angstrom": 0.05, "structure_from_learned_potential": {"lattice_angstrom": [[11.464, 0.0, 0.0], [0.0, 11.464, 0.0], [0.0, 0.0, 11.464]], "sites_fractional": [["O", 0.1722, 0.1564, 0.7512], ["Al", 0.5936, 0.2266, 0.2621], ["O", 0.4032, 0.7382, 0.4801], ["O", 0.5806, 0.8176, 0.3391], ["O", 0.5012, 0.1959, 0.6812], ["N", 0.7795, 0.2984, 0.057], ["Al", 0.8927, 0.1541, 0.7749], ["Al", 0.0926, 0.8746, 0.6411], ["La", 0.4421, 0.5938, 0.6245], ["O", 0.3975, 0.6485, 0.2443], ["O", 0.7433, 0.1144, 0.7554], ["Al", 0.8883, 0.5896, 0.8894], ["Al", 0.1002, 0.7793, 0.9271], ["O", 0.9323, 0.096, 0.1372], ["Al", 0.0562, 0.1578, 0.0277], ["Al", 0.5319, 0.0167, 0.1232], ["Al", 0.1095, 0.0305, 0.8159], ["Al", 0.0893, 0.643, 0.4944], ["Al", 0.8037, 0.203, 0.4233], ["O", 0.4362, 0.7721, 0.784], ["O", 0.3712, 0.3533, 0.7429], ["O", 0.8367, 0.968, 0.9943], ["Al", 0.1299, 0.5123, 0.0064], ["O", 0.8176, 0.6166, 0.0274], ["Al", 0.845, 0.3726, 0.6136], ["O", 0.3196, 0.9362, 0.3966], ["La", 0.3043, 0.2258, 0.2351], ["Al", 0.3591, 0.263, 0.6027], ["Al", 0.8049, 0.3496, 0.2047], ["O", 0.5385, 0.0822, 0.2629], ["N", 0.9373, 0.1956, 0.9218], ["O", 0.0078, 0.4238, 0.0251], ["La", 0.6289, 0.6897, 0.8904], ["O", 0.1678, 0.7684, 0.5422], ["Al", 0.1066, 0.5673, 0.7545], ["Al", 0.0765, 0.3844, 0.2123], ["O", 0.5874, 0.3304, 0.8844], ["O", 0.9401, 0.1227, 0.4116], ["N", 0.1541, 0.8659, 0.7909], ["La", 0.9333, 0.8731, 0.4142], ["Al", 0.475, 0.4236, 0.3972], ["Al", 0.2716, 0.4409, 0.8112], ["N", 0.5481, 0.5577, 0.4358], ["O", 0.7018, 0.3302, 0.6674], ["O", 0.2611, 0.5757, 0.7357], ["N", 0.0542, 0.624, 0.8982], ["N", 0.1595, 0.0482, 0.9731], ["O", 0.7483, 0.2227, 0.2803], ["O", 0.6382, 0.8954, 0.849], ["Al", 0.0024, 0.1063, 0.5779], ["La", 0.4206, 0.488, 0.103], ["O", 0.2, 0.7431, 0.3075], ["O", 0.3878, 0.2075, 0.9354], ["O", 0.5632, 0.9473, 0.6392], ["O", 0.7061, 0.1216, 0.5148], ["O", 0.9565, 0.8076, 0.6182], ["N", 0.9664, 0.0212, 0.7229], ["La", 0.2205, 0.8956, 0.1601], ["Al", 0.4938, 0.6894, 0.362], ["Al", 0.3191, 0.0756, 0.9575], ["La", 0.9686, 0.6425, 0.1851], ["O", 0.8198, 0.3477, 0.4635], ["Al", 0.2269, 0.4026, 0.4604], ["N", 0.604, 0.8725, 0.0931], ["O", 0.1209, 0.4109, 0.7856], ["Al", 0.6259, 0.2615, 0.0199], ["O", 0.9306, 0.4298, 0.2458], ["O", 0.7715, 0.7461, 0.5392], ["O", 0.1849, 0.1021, 0.3242], ["O", 0.3767, 0.0314, 0.0984], ["O", 0.2497, 0.7814, 0.9827], ["O", 0.0399, 0.9521, 0.2461], ["O", 0.6974, 0.455, 0.226], ["La", 0.7822, 0.9116, 0.6936], ["O", 0.826, 0.8801, 0.2326], ["Al", 0.2327, 0.0498, 0.4588], ["Al", 0.6849, 0.9545, 0.9842], ["Al", 0.9269, 0.9341, 0.1243], ["Al", 0.5034, 0.9152, 0.7725], ["N", 0.1065, 0.9946, 0.5321], ["O", 0.36, 0.4318, 0.2895], ["Al", 0.6553, 0.1838, 0.65], ["Al", 0.6815, 0.8186, 0.2201], ["O", 0.7378, 0.6748, 0.2345], ["Al", 0.7069, 0.5704, 0.1285], ["O", 0.2036, 0.5543, 0.4372], ["Al", 0.0388, 0.1158, 0.2679], ["O", 0.3468, 0.1395, 0.5088], ["N", 0.1549, 0.5335, 0.1678], ["O", 0.1558, 0.3435, 0.3433], ["Al", 0.682, 0.4222, 0.7907], ["Al", 0.8729, 0.6694, 0.6372], ["O", 0.2723, 0.4692, 0.959], ["Al", 0.8185, 0.1361, 0.0313], ["O", 0.1985, 0.3129, 0.5825], ["N", 0.9532, 0.2515, 0.6513], ["La", 0.517, 0.9914, 0.4515], ["O", 0.532, 0.2861, 0.3831], ["O", 0.8252, 0.5249, 0.6064], ["La", 0.7535, 0.554, 0.418], ["O", 0.5815, 0.5784, 0.0447], ["Al", 0.4657, 0.2593, 0.8197], ["O", 0.0223, 0.8202, 0.0586], ["O", 0.5281, 0.2965, 0.1365], ["O", 0.5863, 0.5421, 0.7634], ["Al", 0.105, 0.2828, 0.7004], ["N", 0.8305, 0.4479, 0.8423], ["Al", 0.2529, 0.5933, 0.2837], ["Al", 0.8921, 0.3509, 0.9533], ["O", 0.3834, 0.9726, 0.8547], ["O", 0.9759, 0.6701, 0.3926], ["O", 0.0302, 0.5958, 0.6285], ["Al", 0.2718, 0.798, 0.4344], ["O", 0.3783, 0.3982, 0.5173], ["N", 0.6438, 0.1029, 0.0262], ["N", 0.1064, 0.2352, 0.1563], ["O", 0.8264, 0.6982, 0.7895], ["Al", 0.3045, 0.8338, 0.8476]]}, "structure_after_r2scan": {"lattice_angstrom": [[11.202, 0.115, -0.105], [0.115, 11.602, -0.012], [-0.105, -0.012, 11.588]], "sites_fractional": [["O", 0.1728, 0.1534, 0.7533], ["Al", 0.5888, 0.2259, 0.2603], ["O", 0.4043, 0.749, 0.4788], ["O", 0.5886, 0.8166, 0.3396], ["O", 0.5016, 0.1968, 0.6771], ["N", 0.7757, 0.2955, 0.0552], ["Al", 0.8942, 0.1499, 0.7731], ["Al", 0.0799, 0.8808, 0.6463], ["La", 0.4415, 0.6015, 0.6216], ["O", 0.3914, 0.6625, 0.2471], ["O", 0.7428, 0.1135, 0.7512], ["Al", 0.8921, 0.5862, 0.8958], ["Al", 0.1038, 0.7736, 0.9285], ["O", 0.9328, 0.0957, 0.1371], ["Al", 0.0593, 0.1574, 0.0271], ["Al", 0.5391, 0.0172, 0.1251], ["Al", 0.1118, 0.0288, 0.8177], ["Al", 0.085, 0.6471, 0.5012], ["Al", 0.8002, 0.2039, 0.4207], ["O", 0.4385, 0.7726, 0.7741], ["O", 0.3647, 0.3451, 0.7411], ["O", 0.8442, 0.9662, 0.9931], ["Al", 0.1323, 0.5096, 0.0098], ["O", 0.8213, 0.6193, 0.0307], ["Al", 0.8448, 0.3691, 0.6112], ["O", 0.3116, 0.937, 0.3855], ["La", 0.3027, 0.2346, 0.2438], ["Al", 0.36, 0.2604, 0.5995], ["Al", 0.7943, 0.3536, 0.1992], ["O", 0.5429, 0.0815, 0.2644], ["N", 0.936, 0.193, 0.9205], ["O", 0.0134, 0.416, 0.0259], ["La", 0.6322, 0.6869, 0.8812], ["O", 0.1613, 0.775, 0.5396], ["Al", 0.1091, 0.5679, 0.759], ["Al", 0.0693, 0.388, 0.2033], ["O", 0.5857, 0.3268, 0.8818], ["O", 0.9369, 0.1193, 0.4117], ["N", 0.1494, 0.8608, 0.7931], ["La", 0.9653, 0.8808, 0.4046], ["Al", 0.4707, 0.4279, 0.3992], ["Al", 0.2765, 0.4395, 0.8149], ["N", 0.5456, 0.5599, 0.4354], ["O", 0.7016, 0.3302, 0.6681], ["O", 0.2669, 0.5742, 0.743], ["N", 0.0591, 0.6195, 0.9034], ["N", 0.1611, 0.0454, 0.973], ["O", 0.7453, 0.2297, 0.2789], ["O", 0.6381, 0.8934, 0.8511], ["Al", 0.004, 0.1076, 0.5769], ["La", 0.4277, 0.4926, 0.1083], ["O", 0.1853, 0.7409, 0.3112], ["O", 0.3959, 0.1958, 0.93], ["O", 0.5598, 0.9524, 0.64], ["O", 0.7005, 0.1259, 0.5099], ["O", 0.9452, 0.8107, 0.6052], ["N", 0.9706, 0.0178, 0.7173], ["La", 0.2398, 0.8806, 0.1558], ["Al", 0.4947, 0.6948, 0.3634], ["Al", 0.3229, 0.0707, 0.9584], ["La", 0.9693, 0.6526, 0.1922], ["O", 0.8166, 0.3462, 0.4631], ["Al", 0.217, 0.4042, 0.4647], ["N", 0.6117, 0.8746, 0.0973], ["O", 0.1228, 0.4117, 0.7811], ["Al", 0.6189, 0.2562, 0.0173], ["O", 0.9205, 0.4349, 0.2398], ["O", 0.7389, 0.7335, 0.5749], ["O", 0.1787, 0.1253, 0.3411], ["O", 0.3807, 0.0269, 0.0986], ["O", 0.2601, 0.7739, 0.9777], ["O", 0.0597, 0.961, 0.239], ["O", 0.6813, 0.4593, 0.2161], ["La", 0.7767, 0.9075, 0.69], ["O", 0.8443, 0.8709, 0.2286], ["Al", 0.2336, 0.0517, 0.4592], ["Al", 0.6894, 0.9508, 0.9853], ["Al", 0.9387, 0.9357, 0.1208], ["Al", 0.5027, 0.9157, 0.7705], ["N", 0.1096, 0.9939, 0.5338], ["O", 0.356, 0.449, 0.2911], ["Al", 0.6558, 0.1851, 0.646], ["Al", 0.691, 0.8176, 0.2219], ["O", 0.7441, 0.6725, 0.2366], ["Al", 0.7071, 0.5764, 0.1264], ["O", 0.2016, 0.5567, 0.4461], ["Al", 0.042, 0.1216, 0.2629], ["O", 0.3538, 0.1338, 0.5096], ["N", 0.1531, 0.5351, 0.1675], ["O", 0.1501, 0.358, 0.3393], ["Al", 0.6793, 0.4186, 0.7924], ["Al", 0.8669, 0.666, 0.6434], ["O", 0.2776, 0.4621, 0.9629], ["Al", 0.8181, 0.1347, 0.0286], ["O", 0.1932, 0.305, 0.5773], ["N", 0.9529, 0.2481, 0.6528], ["La", 0.5175, 0.987, 0.4505], ["O", 0.5187, 0.2891, 0.3733], ["O", 0.8332, 0.5196, 0.6058], ["La", 0.7563, 0.5523, 0.4187], ["O", 0.5784, 0.5933, 0.0417], ["Al", 0.4652, 0.2531, 0.8155], ["O", 0.0341, 0.8182, 0.0612], ["O", 0.5209, 0.292, 0.1336], ["O", 0.5808, 0.5377, 0.7623], ["Al", 0.1078, 0.2811, 0.7018], ["N", 0.8265, 0.4501, 0.8506], ["Al", 0.2521, 0.5888, 0.2889], ["Al", 0.8905, 0.3478, 0.9551], ["O", 0.3809, 0.9671, 0.8537], ["O", 0.9648, 0.6684, 0.4015], ["O", 0.031, 0.6071, 0.6366], ["Al", 0.2655, 0.8018, 0.4323], ["O", 0.3744, 0.3951, 0.5159], ["N", 0.6459, 0.0997, 0.0259], ["N", 0.1066, 0.2358, 0.1564], ["O", 0.8347, 0.695, 0.796], ["Al", 0.3059, 0.8293, 0.8435]]}, "run_times": ["r²SCAN and HSE06 on the channel's crystal in our DFT code (8 atoms): 8 s on 16 vCPUs (Intel Xeon).", "melt and quench of the insulator on the channel with PET-MAD, 10 runs (290 atoms): 1,246 to 1,820 s each on 16 vCPUs (AMD EPYC).", "r²SCAN relaxation of the stack in our DFT code, 10 runs (386 atoms): 142 to 426 s each on 16 vCPUs (AMD EPYC, Intel Xeon).", "melt, quench and vibrations of the glass with PET-MAD, on its energy's gradient, 6 runs (118 atoms): 2,925 to 10,818 s each on 4 vCPUs (AMD EPYC).", "r²SCAN relaxation of the glass in our DFT code, 6 runs (118 atoms): 113 to 396 s each on 16 vCPUs (AMD EPYC, Intel Xeon).", "levels of the glass in our DFT code, once with HSE06 and twice with dielectric-dependent PBE0, 6 runs (118 atoms): 225 to 606 s each on 16 vCPUs (AMD EPYC, Intel Xeon)."]}